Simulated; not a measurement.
{"formula": "Ba3SnS4", "space_group": "Pm-3m", "property": "refractive index and optical absorption", "method": {"name": "r²SCAN+rVV10 by independent particles, moved to HSE06's gap, without excitons, local fields, phonons or spin–orbit coupling", "program": "dft", "known_error": "In our tests on 54 crystals with direct gaps over 1.2 eV, it missed the refractive index measured below the gap by 3% on average, while Abbe numbers were about a quarter too high, and absorption near the edge was often only half the measured."}, "notes": ["The onsets share the error of HSE06's gap. In our tests on 150 semiconductors to which it gave 1 to 4 eV, HSE06 missed the measured gap by 0.3 eV on average, and was up to about 1 eV too narrow in ionic ones.", "The remaining notes are on the crystal's structure and ground state.", "With spin–orbit coupling a gap in r²SCAN+rVV10 is usually too narrow, so it needn't be nearer the real one than the gap without."], "caution": "Some of these results are doubtful; see the notes after them.", "values": {"refractive_index_at_long_wavelengths": 2.73, "electronic_permittivity": 7.45, "refractive_index_at_589_nm": 3.48, "abbe_number": null, "onset_of_direct_absorption_at_1_per_μm_eV": 1.43, "onset_above_band_gap_eV": 0.03, "onset_of_direct_absorption_at_10_per_μm_eV": 1.99, "direct_absorption_at_589_nm_per_μm": 14, "efficiency_of_an_ideal_solar_cell_0.5_μm_thick_by_direct_absorption_percent": 31.7}, "structure": {"cell": {"a": 6.264}, "sites": [["Ba", "3c", 0, 0.5, 0.5], ["Sn", "1a", 0, 0, 0], ["S", "1b", 0.5, 0.5, 0.5], ["S", "3d", 0.5, 0, 0]], "relaxed_in": "r²SCAN+rVV10", "starting_structure": "a calculated one from the Materials Project"}, "ground_state": {"method": "r²SCAN+rVV10", "program": "dft", "energy_above_hull_meV_per_atom": 85, "magnetic_order": "none"}, "notes_on_the_results": {"notes": ["Every transition is moved up by 0.30 eV, which makes the least direct gap 1.40 eV, as in HSE06. That is also its band gap.", "The transition across r²SCAN+rVV10's least direct gap, at R, is allowed: its Kane energy 2|p|²/m is 8.70 eV, as a mean over polarisations. That is summed over the 3 transitions within about 0.03 eV of the lowest.", "Up to 8 eV, the mean ε₂, smoothed by 0.1 eV, has peaks of 8.2 at 2.8 eV, 4.0 at 5.3 eV, 6.2 at 6.6 eV and 7.6 at 7.3 eV.", "Light of 589 nm lies above the direct gap, so the index there is the real part of a complex one, which we haven't tested and which can change fast with the wavelength. The index doesn't rise from 656 nm to 486, where it is 3.34 and 3.07, so it has no Abbe number.", "Sunlight (AM1.5G) offers 33.0 mA/cm² above the band gap of 1.40 eV, of which a film 500 nm thick on a mirror, with no reflection at its front, absorbs 31.3. With only the radiative loss of a perfect absorber with that gap, a film's efficiency would be 31.7%.", "Spin–orbit coupling, which is left out, narrows the least direct gap by 0.33 eV, and may move the onsets by as much. A solar cell's efficiency could be far from this one.", "The remaining notes are on the crystal's structure and ground state.", "Another structure of this formula, one from OQMD in space group Pmm2, lies 33 meV per atom below the crystal.", "At its size, the gap in r²SCAN+rVV10 is typically 20 to 40% too narrow, by our tests, and can be under half the real one."]}, "run_times": {"this_property": ["HSE06 single point with band energies (8 atoms, 54 k-points, bands at 1 k-point): 11 s on 16 vCPUs (Intel Xeon).", "r²SCAN+rVV10 single point with independent-particle optics (8 atoms, 5×5×5 k-mesh, 93 bands, k·p interpolation between the k-points): 30 s on 4 vCPUs (Intel Xeon).", "r²SCAN+rVV10 single point with independent-particle optics (8 atoms, 5×5×5 k-mesh, 1 k-point for the optics, 29 empty bands): 13 s on 4 vCPUs (Intel Xeon).", "Together these used 5.8 vCPU-minutes."]}}